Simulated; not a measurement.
{"material": "amorphous C₅₆Si₂₀H₁₄N₁₀ at 1.980 g/cm³", "family": "covalent amorphous films", "design": {"base": "C", "second": "N", "second_percent": 10, "third": "H", "third_percent": 14, "fourth": "Si", "fourth_percent": 20, "packing": 70}, "nominal_atomic_percent": {"C": 56.0, "H": 14.0, "N": 10.0, "Si": 20.0}, "method": "Learned potentials (NEPs) cooled 6 melts of about 109 atoms (starting temperature 3500 to 4000 K) at 7.7 to 35 K/ps, at the design's density. Of several coolings of each, the amorphous one of lowest energy was annealed by the learned potential PET-MAD. The amorphous ones were 5 from NEP89. r²SCAN+rVV10 then relaxed each glass's atoms at 0 K. Springs hindered gas molecules from forming while it was hot, and where there is Si they also hinder any O from bonding to C or H. The density is an input. So fast a quench leaves far more dangling bonds than a real film has, and the composition may really crystallise or unmix. VASP then calculated the cells in r²SCAN+rVV10 at one k-point, without spin. A cell counts as relaxed if no force is over 0.15 eV/Å. A learned potential proposes how the ions follow a strain or a field, and directions in which it slides are pinned. That can leave one cell's modulus a fifth too high. The moduli are Voigt's averages, an upper bound. Neighbours are counted within 0.4 Å of the sum of their covalent radii but not across four-membered rings, and their means are over the atoms other than hydrogen. The mean bond length averages each kind of bond's median, and leaves out bonds to hydrogen. The formation energy is from the elements' crystals and molecules, whose runs had their own cutoff and k-meshes, with no correction. The electrons' responses are plain r²SCAN's. The spectrum is of independent electrons on a finer mesh, with the empty bands raised by HSE06's shift. The index is at 633 nm, from ε∞ in a finite field, with that spectrum's dispersion. A defect's absorption can pull a cell's index below √ε∞.", "check_against_measurements": {"summary": "Against measurements on deposited films, at their measured densities, this method's mean error, and its root-mean-square error in a change, were: Young's modulus 15% high and 31% (9 cases, and 4 with no value); index 31% high and 76% (10 cases, and 7 with no value); dielectric constant κ 4% low and 23% (13 cases, and 1 with no value). Over amorphous materials of all sorts, they were 1% high and 2% for 50 bond lengths, and 1% high and 13% for 53 coordination numbers. The index did no better than predicting no change. No formation energy or thermal conductivity was compared.", "properties": {"Young's modulus": {"bar": "missed, with an error in a change of 31%, against a bar of 22% and 143% for predicting no change", "least_change_taken_as_resolved": "37%"}, "dielectric constant κ": {"bar": "missed, with an error in a change of 23%, against a bar of 15% and 40% for predicting no change", "least_change_taken_as_resolved": "27%"}, "mean bond length": {"bar": "missed, with an error in a change of 2.7% among films, against a bar of 2% and 22% for predicting no change", "least_change_taken_as_resolved": "4%"}, "mean coordination number": {"bar": "missed, with an error in a change of 13% (15% among films), against a bar of 10% and 69% for predicting no change", "least_change_taken_as_resolved": "17%"}}, "failed": {"refractive index": "an error in a change of 76%, against a bar of 3.5% and 18% for predicting no change"}}, "caution": "Some of these results are doubtful; see the notes after them.", "density_g_per_cm3": {"mean": 1.98, "standard_error": 0.0, "cells": 5}, "youngs_modulus_gpa": {"mean": 125.754, "standard_error": 7.947, "cells": 5}, "mean_coordination": {"mean": 3.301, "standard_error": 0.033, "cells": 5}, "mean_bond_length_angstrom": {"mean": 1.67, "standard_error": 0.008, "cells": 5}, "formation_energy_ev_per_atom": {"mean": 0.191, "standard_error": 0.018, "cells": 5}, "pressure_gpa": {"mean": -2.457, "standard_error": 0.708, "cells": 5}, "reuss_lower_bound_on_youngs_modulus_gpa": 107.033, "neighbours": {"C": {"C": {"number": 2.203, "median_distance_angstrom": 1.438}, "H": {"number": 0.209, "median_distance_angstrom": 1.095}, "N": {"number": 0.023, "median_distance_angstrom": 1.336}, "Si": {"number": 0.719, "median_distance_angstrom": 1.89}}, "H": {"C": {"number": 0.853, "median_distance_angstrom": 1.095}, "Si": {"number": 0.133, "median_distance_angstrom": 1.485}}, "N": {"C": {"number": 0.127, "median_distance_angstrom": 1.336}, "Si": {"number": 2.709, "median_distance_angstrom": 1.753}}, "Si": {"C": {"number": 2.0, "median_distance_angstrom": 1.89}, "H": {"number": 0.091, "median_distance_angstrom": 1.485}, "N": {"number": 1.355, "median_distance_angstrom": 1.753}, "Si": {"number": 0.491, "median_distance_angstrom": 2.415}}}, "notes_on_the_results": {"remarks": ["1 of the 6 melts ended with crystallites or stacked layers, and is left out.", "Cell 1 gave no response to a field. Its gap in r²SCAN is under 0.25 eV, which is too narrow for a finite field.", "Cell 2 gave no response to a field. Its ε∞ was very uneven or far too large, as a level in the gap can make it, and is left out.", "Cell 3 gave no response to a field. Its gap in r²SCAN is under 0.25 eV, which is too narrow for a finite field.", "HSE06's highest filled and lowest empty levels at Γ, which may be a defect's, lie 0.52, 0.41, 0.77 eV apart in the cells. It puts the six levels on each side of the gap 0.54 eV further apart, on average, than r²SCAN does."]}, "run_times": ["melt and quenches on learned NEPs in LAMMPS, and an anneal on PET-MAD-S 1.6, 6 runs (109 to 113 atoms): 5,075 to 5,679 s each on 4 vCPUs (AMD EPYC).", "r²SCAN+rVV10 relaxation in VASP, 5 runs (109 to 110 atoms): 399 to 2,760 s each on 16 vCPUs (AMD EPYC, Intel Xeon).", "r²SCAN response to a field in VASP, with no result, 2 runs: 77 to 293 s each on 16 vCPUs (AMD EPYC).", "r²SCAN+rVV10 elastic constants in VASP, 5 runs (109 to 110 atoms): 851 to 1,136 s each on 16 vCPUs (AMD EPYC, Intel Xeon).", "HSE06 levels in VASP, 3 runs (109 atoms): 85 to 118 s each on 16 vCPUs (AMD EPYC).", "r²SCAN optical spectrum in VASP, 3 runs (109 atoms): 399 to 747 s each on 16 vCPUs (AMD EPYC, Intel Xeon).", "r²SCAN response to a field in VASP (109 atoms): 2,422 s on 16 vCPUs (AMD EPYC).", "a step, with no result: 10,999 s on 16 vCPUs (AMD EPYC).", "r²SCAN+rVV10 force constants in VASP (109 atoms): 536 s on 16 vCPUs (Intel Xeon)."]}